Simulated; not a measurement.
{"formula": "C16H20N10O8Zn", "space_group": "P-1", "property": "refractive index and optical absorption", "method": {"name": "r²SCAN+rVV10 by independent particles, moved to HSE06's gap, without excitons, local fields, phonons or spin–orbit coupling", "program": "dft", "known_error": "In our tests on 54 crystals with direct gaps over 1.2 eV, it missed the refractive index measured below the gap by 3% on average, while Abbe numbers were about a quarter too high, and absorption near the edge was often only half the measured."}, "notes": ["Local fields would lower the index and the absorption most for light polarised perpendicular to its chains.", "Coordinates of k are in the reciprocal axes of the conventional cell.", "The remaining notes are on the crystal's structure and ground state.", "The gap in r²SCAN+rVV10 is typically 20 to 30% too narrow, by our tests."], "structure": {"cell": {"a": 6.883, "b": 9.172, "c": 10.194, "alpha": 66.81, "beta": 76.25, "gamma": 81.66}, "sites": [["Zn", "1a", 0, 0, 0], ["C", "2i", 0.1013, 0.8079, 0.8007], ["C", "2i", 0.1643, 0.0715, 0.6736], ["C", "2i", 0.1655, 0.7733, 0.6759], ["C", "2i", 0.1815, 0.664, 0.1529], ["C", "2i", 0.232, 0.0476, 0.543], ["C", "2i", 0.2331, 0.8943, 0.545], ["C", "2i", 0.2966, 0.1809, 0.4088], ["C", "2i", 0.3786, 0.5752, 0.1935], ["O", "2i", 0.0347, 0.5896, 0.1709], ["O", "2i", 0.194, 0.8137, 0.0996], ["O", "2i", 0.2187, 0.1602, 0.9447], ["O", "2i", 0.4484, 0.8961, 0.216], ["N", "2i", 0.1014, 0.9544, 0.7997], ["N", "2i", 0.2932, 0.3302, 0.3999], ["N", "2i", 0.3639, 0.4055, 0.2599], ["N", "2i", 0.3667, 0.1701, 0.277], ["N", "2i", 0.408, 0.3135, 0.1836], ["H", "2i", 0.0466, 0.7161, 0.9047], ["H", "2i", 0.1609, 0.1889, 0.6764], ["H", "2i", 0.1584, 0.6531, 0.6829], ["H", "2i", 0.1571, 0.2635, 0.8904], ["H", "2i", 0.2856, 0.8712, 0.4455], ["H", "2i", 0.3443, 0.1374, 0.8812], ["H", "2i", 0.3496, 0.8858, 0.1651], ["H", "2i", 0.423, 1.0022, 0.2208], ["H", "2i", 0.4229, 0.6151, 0.269], ["H", "2i", 0.4934, 0.6021, 0.0941]], "relaxed_in": "r²SCAN+rVV10", "starting_structure": "a measured one from the Crystallography Open Database"}, "values": {"refractive_index_at_long_wavelengths": 1.66, "electronic_permittivity": 2.74, "refractive_index_at_589_nm": 1.69, "refractive_index_at_589_nm_by_polarisation": {"at 13° from a": 1.49, "at 27° from c": 1.71, "at 41° from b": 1.85}, "birefringence_at_long_wavelengths": 0.324, "birefringence_at_589_nm": 0.365, "abbe_number": 26, "onset_of_direct_absorption_at_1_per_μm_eV": 4.55, "onset_above_band_gap_eV": 0.04, "onset_of_direct_absorption_at_10_per_μm_eV": 4.84, "direct_absorption_at_589_nm_per_μm": 0, "efficiency_of_an_ideal_solar_cell_0.5_μm_thick_by_direct_absorption_percent": 0.0}, "ground_state": {"method": "r²SCAN+rVV10", "program": "dft", "energy_above_hull_meV_per_atom": 223, "magnetic_order": "none"}, "notes_on_the_results": {"notes": ["Every transition is moved up by 0.98 eV, which makes the least direct gap 4.55 eV, as in HSE06. The band gap in HSE06 is 4.51 eV, and without phonons nothing is absorbed between the two.", "The transition across r²SCAN+rVV10's least direct gap, at the zone-boundary point k = (0, 0.5, 0.5), is forbidden or nearly so: its Kane energy 2|p|²/m is under 0.01 eV. The first transition at that point whose mean Kane energy is 1 eV or more lies 0.34 eV higher.", "Some polarisation reaches 1 per μm at 4.55 eV, and at 4.97 eV all of them do, a spread of 0.41 eV. The first polarisation lies at 46° from b and the last at 40° from c, 89° apart.", "Up to 12 eV, the mean ε₂, smoothed by 0.1 eV, has 5 peaks, of which the lowest in energy and the most prominent are 2.7 at 5.3 eV, 2.2 at 5.9 eV, 1.9 at 6.4 eV and 2.4 at 7.8 eV.", "The onsets share the error of HSE06's gap. In our tests on crystals other than halides to which it gave 4 to 6 eV, HSE06 missed 14 measured band gaps by 0.4 eV on average, nearly always too narrow, and 28 edges of absorption by as much, either way.", "The remaining notes are on the crystal's structure and ground state.", "Its volume ends 6% smaller than in the measured structure from which it began. The calculation leaves out thermal and zero-point expansion."]}, "run_times": {"this_property": ["HSE06 single point with band energies (55 atoms, 12 k-points, bands at 8 k-points): 58 s on 16 vCPUs (AMD EPYC).", "r²SCAN+rVV10 single point with independent-particle optics, 2 runs (55 atoms, 36 k-points): 38 s (1 k-point for the optics, 85 empty bands) and 7.6 min (137 empty bands, k·p interpolation between the k-points) on 16 vCPUs (AMD EPYC).", "Together these used 2.4 vCPU-hours."]}}